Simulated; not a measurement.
{"formula": "Cr4OF11", "space_group": "P2", "property": "magnetic ordering temperature, exchange couplings and magnons", "method": {"name": "r²SCAN+U (U = 1 eV on Cr) fit to collinear orders' energies, with a classical Monte Carlo", "program": "The DFT code and UppASD 6.0.2", "known_error": "On oxides and fluorides with a U it was mostly too low, and came within a quarter of the measured ordering temperature for 7 of 9 in our first test but only 1 of 11 in a second, where it gave 0.1 to 2 times the measured one, and it was far too high for a ferromagnetic iodide."}, "notes": ["These values belong to the calculated collinear order, which may well not be the real one, and another order would have others.", "The couplings are from the energies of collinear orders, with the relaxed crystal held. 25 runs were made, in cells of up to 32 atoms. The k-meshes have 48 to 96 points.", "The Curie–Weiss temperature is much rougher than an ordering temperature, and can have the wrong sign where couplings compete.", "A coupling's neighbours are the number of such pairs that an atom of its first site has, on average.", "With a U the couplings and magnons may still be too strong. Classical spins order too low, which can hide that in the temperature.", "An element's sites are numbered as they come in the structure.", "The remaining notes are on the crystal's structure and ground state.", "In our tests on five chlorides and bromides, the gap in r²SCAN with a U was up to 1.5 eV too narrow. We have tested no fluoride, whose gap may be several eV too narrow.", "r²SCAN+U can choose the wrong magnetic order, or give one to a crystal that really has none."], "caution": "Some of these results are doubtful; see the notes after them.", "structure": {"cell": {"a": 5.251, "b": 4.929, "c": 7.094, "beta": 95.22}, "sites": [["Cr", "2e", 0.0004, 0, 0.2375], ["Cr", "2e", 0.4992, 0.4951, 0.7498], ["O", "1a", 0, 0.126, 0], ["F", "1b", 0, 0.8792, 0.5], ["F", "1c", 0.5, 0.3557, 0], ["F", "1d", 0.5, 0.6328, 0.5], ["F", "2e", 0.1838, 0.6791, 0.1838], ["F", "2e", 0.1845, 0.3106, 0.6853], ["F", "2e", 0.315, 0.1803, 0.3164], ["F", "2e", 0.3152, 0.8107, 0.8175]], "relaxed_in": "r²SCAN+U (U = 1 eV on Cr)", "starting_structure": "a calculated one from the Alexandria database"}, "values": {"curie_temperature_K": null, "mean_field_temperature_K": null, "curie_weiss_temperature_K": 564, "model_keeps_the_order": null, "magnon_bandwidth_meV": null, "mean_spins_with_what_they_induce_μB": {"Cr1": 2.5, "Cr2": 3.0}, "chief_couplings": [{"pair": "Cr1–Cr1", "distance_Å": 3.37, "neighbours": 1, "J_meV": 349.2}, {"pair": "Cr1–Cr1", "distance_Å": 3.72, "neighbours": 1, "J_meV": 16.8}, {"pair": "Cr1–Cr1", "distance_Å": 4.93, "neighbours": 2, "J_meV": -5.2}]}, "ground_state": {"method": "r²SCAN+U", "program": "dft", "energy_above_hull_meV_per_atom": 30, "magnetic_order": "ferromagnetic", "kind_of_order_is_decided_in_this_method": false}, "notes_on_the_results": {"notes": ["They are fitted to E = −Σ J e·e over pairs of unit vectors, so a positive J favours parallel spins. There are 16 couplings, out to 5.2 Å, which take in those of longer bonds. Of the couplings, 13 are too small to tell from none, and taken as none. The fit misses the energies by 2.8 meV per spin, where those energies span 190 meV per spin. With only 7 of the couplings it misses by 5.2, so the others may be standing in for something else, and the results are rough.", "All of one atom's couplings add up to: Cr1 +356, Cr2 0.00 meV.", "Cooled in UppASD, the model ends in a spiral or canted state, 5.2 meV per spin below this order. That gain is 5.5% of the cooled state's energy. In that state the Cr1–Cr1 pairs at 4.93 Å that are parallel in this order have a mean cosine of −1.00. The gain is under twice what the fit misses its own energies by, so it doesn't show which state is really lower.", "In a classical Monte Carlo (UppASD) the cooled state orders at 88 K, against 1460 K in mean field. Since that state isn't the collinear order that was calculated, neither of its temperatures is given as a value. In one direction its order has next to no stiffness, since its layers or chains are hardly coupled or since couplings cancel, and a lone layer or chain of such spins never quite orders. So the Monte Carlo's figure is only an estimate: the temperature at which the order spreads across the finite sample that was simulated, or across one of its layers. Whether and where the real crystal orders would depend on its anisotropy and on quantum fluctuations, which are left out.", "With the same couplings, quantum spins that all had one S would have mean-field and Curie–Weiss temperatures (S + 1)/S times as large as these classical ones. But the model's moments differ in size, and if the real spins do too, no such factor holds.", "The remaining notes are on the crystal's structure and ground state.", "The magnetic order is undecided, since the lowest states are too close to rank with confidence."]}, "run_times": {"this_property": ["r²SCAN+U single point, 25 runs (spin-polarised): from 14 s (16 atoms, 96 k-points) to 39 s (32 atoms, 48 k-points) on 16 vCPUs (AMD EPYC), summing to 9.7 min.", "UppASD, classical Heisenberg Monte Carlo temperature scan with the model's ground state (4 spins and 4 couplings per cell, supercells of some thousands of spins): 53 s on 16 vCPUs (AMD EPYC).", "Together these used 2.8 vCPU-hours."]}}